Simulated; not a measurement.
{"series": "The Σ21 (541)[-111] symmetric tilt boundary in fcc crystals", "what_changes": "the crystal", "about": "These values are gathered from the members' own records, and the series may have further members that aren't given here. A pair of members is compared in the methods that have both. The methods disagree on it if two put it in opposite orders, each by more than any stated margin, and it's otherwise too close to tell if one is within that margin. Signs are counted likewise. A percentage is null where the mean size is within the margin. Agreement between methods doesn't show that they're right.", "quantities": [{"quantity": "the boundary's energy, in J/m²", "methods_and_checks": [{"for": ["Ag", "Al", "Au", "Cu", "Ir", "Rh"], "about": "DFT at 0 K in the DFT code, on the lowest form that a search with potentials found, but for any that was set aside. r²SCAN relaxed it, and PBEsol and RPBE are single points, scaled to their own bulk volumes. The parted faces keep the boundary's repeat, with no larger reconstruction, and may keep part of the boundary. This sort missed its lab check, of clean boundaries in metals. The median of three of our higher-energy boundaries stood for a polycrystal. The energies were measured hot, and ours are at 0 K. Works of separation are unchecked."}, {"for": ["Pd", "Pt"], "about": "DFT at 0 K in the DFT code, on the lowest form that a search with potentials found, but for any that was set aside. The parted faces keep the boundary's repeat, with no larger reconstruction, and may keep part of the boundary. This sort missed its lab check, of clean boundaries in metals. The median of three of our higher-energy boundaries stood for a polycrystal. The energies were measured hot, and ours are at 0 K. Works of separation are unchecked."}], "members": [{"member": "Ag", "note": "The grains are distorted even in their middles (an atom's neighbours lie up to 0.13 Å from their places), so the two boundaries interact. ", "r²SCAN": 0.491, "PBEsol": 0.589, "RPBE": 0.39}, {"member": "Al", "note": "With all its atoms free, the cleaved cell's thin grains or its second boundary changed, and r²SCAN's work of separation was 1.66 J/m². So the half of it around that boundary was held, which can leave the work a few per cent high.", "r²SCAN": 0.603, "PBEsol": 0.503, "RPBE": 0.446}, {"member": "Au", "note": "The grains are distorted even in their middles (an atom's neighbours lie up to 0.18 Å from their places), so the two boundaries interact. ", "r²SCAN": 0.375, "PBEsol": 0.492, "RPBE": 0.315}, {"member": "Cu", "r²SCAN": 0.861, "PBEsol": 0.896, "RPBE": 0.703}, {"member": "Ir", "note": "With all its atoms free, the cleaved cell's thin grains or its second boundary changed, and r²SCAN's work of separation was 4.37 J/m². So the half of it around that boundary was held, which can leave the work a few per cent high.", "r²SCAN": 1.904, "PBEsol": 2.03, "RPBE": 1.722}, {"member": "Pd"}, {"member": "Pt"}, {"member": "Rh", "note": "Few or none of the search's random starts led straight to this form, so a lower one may well exist.", "r²SCAN": 1.538, "PBEsol": 1.685, "RPBE": 1.377}]}, {"quantity": "the work of separation, in J/m²", "methods_and_checks": [{"for": ["Ag", "Al", "Au", "Cu", "Ir", "Rh"], "about": "DFT at 0 K in the DFT code, on the lowest form that a search with potentials found, but for any that was set aside. r²SCAN relaxed it, and PBEsol and RPBE are single points, scaled to their own bulk volumes. The parted faces keep the boundary's repeat, with no larger reconstruction, and may keep part of the boundary. This sort missed its lab check, of clean boundaries in metals. The median of three of our higher-energy boundaries stood for a polycrystal. The energies were measured hot, and ours are at 0 K. Works of separation are unchecked."}, {"for": ["Pd", "Pt"], "about": "DFT at 0 K in the DFT code, on the lowest form that a search with potentials found, but for any that was set aside. The parted faces keep the boundary's repeat, with no larger reconstruction, and may keep part of the boundary. This sort missed its lab check, of clean boundaries in metals. The median of three of our higher-energy boundaries stood for a polycrystal. The energies were measured hot, and ours are at 0 K. Works of separation are unchecked."}], "members": [{"member": "Ag", "note": "The grains are distorted even in their middles (an atom's neighbours lie up to 0.13 Å from their places), so the two boundaries interact. ", "r²SCAN": 1.68, "PBEsol": 1.83, "RPBE": 0.96}, {"member": "Al", "note": "With all its atoms free, the cleaved cell's thin grains or its second boundary changed, and r²SCAN's work of separation was 1.66 J/m². So the half of it around that boundary was held, which can leave the work a few per cent high.", "r²SCAN": 1.65, "PBEsol": 1.84, "RPBE": 1.38}, {"member": "Au", "note": "The grains are distorted even in their middles (an atom's neighbours lie up to 0.18 Å from their places), so the two boundaries interact. ", "r²SCAN": 1.76, "PBEsol": 1.97, "RPBE": 1.0}, {"member": "Cu", "r²SCAN": 2.9, "PBEsol": 3.06, "RPBE": 2.03}, {"member": "Ir", "note": "With all its atoms free, the cleaved cell's thin grains or its second boundary changed, and r²SCAN's work of separation was 4.37 J/m². So the half of it around that boundary was held, which can leave the work a few per cent high.", "r²SCAN": 4.41, "PBEsol": 4.72, "RPBE": 3.56}, {"member": "Pd"}, {"member": "Pt"}, {"member": "Rh", "note": "Few or none of the search's random starts led straight to this form, so a lower one may well exist.", "r²SCAN": 3.83, "PBEsol": 4.18, "RPBE": 2.99}]}, {"quantity": "the excess volume, in Å³/Å²", "methods_and_checks": [{"for": ["Ag", "Al", "Au", "Cu", "Ir", "Rh"], "about": "DFT at 0 K in the DFT code, on the lowest form that a search with potentials found, but for any that was set aside. r²SCAN relaxed it, and PBEsol and RPBE are single points, scaled to their own bulk volumes. The parted faces keep the boundary's repeat, with no larger reconstruction, and may keep part of the boundary. This sort missed its lab check, of clean boundaries in metals. The median of three of our higher-energy boundaries stood for a polycrystal. The energies were measured hot, and ours are at 0 K. Works of separation are unchecked."}, {"for": ["Pd", "Pt"], "about": "DFT at 0 K in the DFT code, on the lowest form that a search with potentials found, but for any that was set aside. The parted faces keep the boundary's repeat, with no larger reconstruction, and may keep part of the boundary. This sort missed its lab check, of clean boundaries in metals. The median of three of our higher-energy boundaries stood for a polycrystal. The energies were measured hot, and ours are at 0 K. Works of separation are unchecked."}], "members": [{"member": "Ag", "note": "The grains are distorted even in their middles (an atom's neighbours lie up to 0.13 Å from their places), so the two boundaries interact. ", "r²SCAN": 0.3}, {"member": "Al", "note": "With all its atoms free, the cleaved cell's thin grains or its second boundary changed, and r²SCAN's work of separation was 1.66 J/m². So the half of it around that boundary was held, which can leave the work a few per cent high.", "r²SCAN": 0.4}, {"member": "Au", "note": "The grains are distorted even in their middles (an atom's neighbours lie up to 0.18 Å from their places), so the two boundaries interact. ", "r²SCAN": 0.28}, {"member": "Cu", "r²SCAN": 0.26}, {"member": "Ir", "note": "With all its atoms free, the cleaved cell's thin grains or its second boundary changed, and r²SCAN's work of separation was 4.37 J/m². So the half of it around that boundary was held, which can leave the work a few per cent high.", "r²SCAN": 0.36}, {"member": "Pd"}, {"member": "Pt"}, {"member": "Rh", "note": "Few or none of the search's random starts led straight to this form, so a lower one may well exist.", "r²SCAN": 0.32}]}]}